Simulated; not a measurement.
{"formula": "AcNiRuO6", "space_group": "P312", "property": "band gap and magnetic moments under pressure", "method": {"name": "r²SCAN+U (U = 2.4 eV on Ni), from cells of slightly less and more volume with the shape and atoms relaxed, at 0 K", "program": "dft", "known_error": "In our tests of r²SCAN on nine mostly stiff crystals without moments, the gap's dE/d ln V was on average 1.0 eV from the measured one and its dE/dP 7 meV per GPa, though a soft crystal's error per GPa can be many times that, and those tests say nothing of a magnet's slopes."}, "notes": ["The slopes leave out spin–orbit coupling, which can change them.", "The remaining notes are on the crystal's structure and ground state.", "The magnetic orders were compared without spin–orbit coupling, which is strong on Ru, and can change which is lowest.", "r²SCAN+U can choose the wrong magnetic order, or give one to a crystal that really has none."], "caution": "Some of these results are doubtful; see the notes after them.", "structure": {"cell": {"a": 5.047, "c": 5.38}, "sites": [["Ni", "1a", 0, 0, 0], ["Ac", "1d", "1/3", "2/3", 0.5], ["Ru", "1e", "2/3", "1/3", 0], ["O", "6l", 0.3227, 0.0378, 0.8028]], "relaxed_in": "r²SCAN+U (U = 2.4 eV on Ni)", "starting_structure": "a calculated one from the Alexandria database"}, "values": {"gap_slope_with_pressure_meV_per_GPa": 2.5, "gap_slope_with_log_volume_eV": -0.37, "least_direct_gap_slope_with_log_volume_eV": -0.39, "log_moment_slope_with_log_volume": 0.15, "hydrostatic_bulk_modulus_GPa": 148}, "ground_state": {"method": "r²SCAN+U", "program": "dft", "energy_above_hull_meV_per_atom": 23, "band_gap_eV": 1.0, "band_gap_with_spin_orbit_eV": 0.94, "magnetic_order": "antiferromagnetic"}, "notes_on_the_results": {"notes": ["With 2% less and more volume (steps of 0.02 in ln V), and the shape and atoms relaxed, in the same magnetic order, the pressure changes by +3.08 and −2.84 GPa, which is a bulk modulus of 148 GPa. Each 1% of volume changes a by 0.28% and c by 0.45%.", "The r²SCAN+U gap changes by +6 meV when squeezed and by −8 meV when stretched, so dE/d ln V is −0.37 eV and dE/dP is 2.5 meV per GPa.", "The gap stays direct, so the least direct gap has nearly the same slope.", "The integral of the spin density's size, which is 0.34 μB per atom, changes by −0.31% when squeezed and by +0.31% when stretched, so d ln m/d ln V is 0.15.", "A slope of under 1 eV in the volume is within the method's error, so even its sign is unsure.", "The remaining notes are on the crystal's structure and ground state.", "The crystal has moments on Ru, which has no U, and in our tests on such compounds the gap in r²SCAN+U was typically a third of HSE06's."]}, "run_times": {"this_property": ["r²SCAN+U relaxation in a fixed cell, 5 runs (18 atoms, 256 k-points, spin-polarised): from 40 s (3 steps) to 3.6 min (4 steps) on 16 vCPUs, summing to 7.4 min.", "r²SCAN+U single point with band energies, 3 runs (18 atoms, 256 k-points, bands at 32 k-points, spin-polarised): 47 s to 2.2 min each on 16 vCPUs (Intel Xeon), summing to 3.8 min.", "Together these used 3.0 vCPU-hours."]}}